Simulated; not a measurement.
{"title": "The resistivity that dilute Ni adds to Ru", "method": "Plane-wave PAW DFT in our DFT code, at 570 eV with a Fermi–Dirac smearing of 0.1 eV. In a small cell of 72 sites, r²SCAN relaxed each defect from one or more shaken starts with no symmetry, and the lowest end was searched for lower electronic and magnetic states in each functional but LAK, which is run without spin, and only where r²SCAN finds no moment. A moment that gains under 0.01 eV is dropped. That form, and up to two within 0.2 eV of it, were then relaxed with their symmetry held in a large cell of 216 sites at the crystal's own lattice, which chose between them. The resistivity is that of a lone defect in the infinite metal, to all orders in the large cell's self-consistent potential (on 4×4×4 k-points), and is averaged over its equivalent sites and orientations. One at.% is one defect for each 100 of the crystal's atoms. PBEsol, RPBE and LAK take the same structure, scaled to their own volume of the crystal. It's the cold, dilute limit, with no phonons, clusters or Kondo effect, and with no spin–orbit coupling unless that is named.", "our tests": "In our r²SCAN tests on about ten symmetric defects in six good metals, a denser mesh or a smearing of 0.04 eV changed the resistivity by at most 2%, and a cell of half the size by at most 4% (or 5% for one very weak scatterer). On 28 impurities' places, about twice as many fresh starts of the same kinds found nothing lower by more than about 0.01 eV, but other kinds of start often did. The functionals' spread is no bound on the error. Where H, B, C, N, O, F, P, S, Cl or Ar stands for a host atom, it was also searched from farther off that site. That found a lower form or pair at about one site in five, as their records say. Other guests had that search only in a few roomy hosts. About 600 of the searched sites also had a wider search in VASP, which led to a still lower form or pair at about 4% of them, so some of the rest probably have one too.", "lab check": "This method passed its lab check on elemental metals. The main method differed from the measured residual resistivities of 67 solutes and vacancies, in 12 elemental metals, by 30% on average, where our limit for passing is 35%. The 6 vacancies were off by a factor of 1.6 on average (5 too high), and the 12 solutes in cobalt by a factor of 1.6 on average (11 too low). The worst was a magnetic solute, too low by a factor of 4.9 in r²SCAN, but within a quarter in three other functionals. The main method differed from 6 less certain values, among them Ru's only two, by a factor of 2.3 on average. We found no measurement for Rh, Ir or a compound.", "host": {"formula": "Ru", "structure": "hcp", "space group": "P6_3/mmc (194)", "a, b and c in r²SCAN, Å": [2.705, 2.705, 4.264]}, "defects": [{"defect": "Ni on the Ru site", "the added resistivity in the dilute limit, in µΩ·cm per at.%, as a mean over directions": {"r²SCAN": 2.84, "PBEsol": 2.83, "RPBE": 2.85, "LAK": 2.88}, "the methods' range, as % of their mean": 2, "that resistivity along each axis, in r²SCAN": {"a": 3.09, "c": 2.34}, "that resistivity from the small cell, in r²SCAN": {"relaxed": 2.77, "with the host's atoms left on their sites": 2.76}, "the relaxed defect, in r²SCAN": {"nearest atoms' distances from it, Å (and those of their sites in the perfect crystal)": ["6 Ru at 2.63 (2.64)", "6 Ru at 2.69 (2.70)"], "largest move of a host atom, Å": 0.02, "swelling of the crystal at a fixed number of sites, Å³, from the stress": -2.5, "Bader charge, e": 0.02}, "search": {"starts": 1}}], "series": ["The resistivity of Ni in place of an atom in conductors for wiring", "The resistivity of foreign atoms on the Ru site of Ru"], "structures, in r²SCAN": {"crystal": {"primitive vectors, Å": [[2.7045, 0.0, 0.0], [-1.3523, 2.3422, 0.0], [0.0, 0.0, 4.2635]], "atoms, Å": ["Ru 0 1.5615 1.0659", "Ru 1.3523 0.7807 3.1976"], "supercell, in primitive vectors": [[3, -3, 0], [-3, -6, 0], [0, 0, -4]]}, "Ni on the Ru site": {"place in the crystal, Å": [0.0, 1.561, 1.066], "nearest atoms, from there": ["Ni 0 0 0", "Ru 0 1.542 -2.132", "Ru 0 1.542 2.132", "Ru 1.336 -0.771 -2.132", "Ru 1.336 -0.771 2.132", "Ru -1.336 -0.771 -2.132", "Ru -1.336 -0.771 2.132", "Ru 2.694 -0.001 0", "Ru 1.347 2.333 0", "Ru -1.347 2.333 0", "Ru 1.348 -2.333 0", "Ru -1.348 -2.333 0", "Ru -2.694 -0.001 0", "Ru 2.704 1.561 -2.128", "Ru 2.704 1.561 2.128", "Ru 0 -3.123 -2.128", "Ru 0 -3.123 2.128", "Ru -2.704 1.561 -2.128", "Ru -2.704 1.561 2.128", "Ru 0 0 4.263", "Ru 0 0 -4.263"]}}, "run_times": ["r²SCAN relaxation of the perfect crystal in our DFT code (2 atoms): 9 s on 8 vCPUs (AMD EPYC).", "r²SCAN relaxations from several starts, without symmetry, in our DFT code (72 atoms): 948 s on 16 vCPUs (AMD EPYC).", "r²SCAN search for lower electronic states in our DFT code (72 atoms): 1,211 s on 16 vCPUs (AMD EPYC).", "PBEsol stresses of the perfect crystal, for its volume, in our DFT code (2 atoms): 14 s on 8 vCPUs (AMD EPYC).", "PBEsol search for lower electronic states in our DFT code (72 atoms): 209 s on 16 vCPUs (AMD EPYC).", "RPBE stresses of the perfect crystal, for its volume, in our DFT code (2 atoms): 15 s on 8 vCPUs (AMD EPYC).", "RPBE search for lower electronic states in our DFT code (72 atoms): 255 s on 16 vCPUs (AMD EPYC).", "r²SCAN relaxation in our DFT code (216 atoms): 456 s on 16 vCPUs (AMD EPYC).", "r²SCAN residual resistivity in our DFT code, in which at least one calculation stopped for want of memory: 353 s on 16 vCPUs (AMD EPYC).", "r²SCAN residual resistivity in our DFT code (216 atoms): 36 s on one H200.", "PBEsol residual resistivity in our DFT code, in which at least one calculation stopped for want of memory: 269 s on 16 vCPUs (AMD EPYC).", "PBEsol residual resistivity in our DFT code (216 atoms): 28 s on one H200.", "RPBE residual resistivity in our DFT code (216 atoms): 444 s on 16 vCPUs (AMD EPYC).", "LAK stresses of the perfect crystal, for its volume, in our DFT code (2 atoms): 19 s on 8 vCPUs (AMD EPYC).", "LAK residual resistivity in our DFT code, in which at least one calculation stopped for want of memory: 234 s on 16 vCPUs (AMD EPYC).", "LAK residual resistivity in our DFT code (216 atoms): 35 s on one H200.", "r²SCAN residual resistivity in our DFT code, 2 runs (72 atoms): 88 to 132 s each on 16 vCPUs (AMD EPYC).", "r²SCAN single point on the perfect supercell in our DFT code, 2 runs (72 to 216 atoms): 18 to 61 s each on 16 vCPUs (AMD EPYC).", "PBEsol single point on the perfect supercell in our DFT code (216 atoms): 57 s on 16 vCPUs (AMD EPYC).", "RPBE single point on the perfect supercell in our DFT code (216 atoms): 56 s on 16 vCPUs (AMD EPYC).", "r²SCAN stresses of the perfect crystal, for its volume, in our DFT code (2 atoms): 17 s on 8 vCPUs (AMD EPYC)."]}